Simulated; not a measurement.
{"formula": "Mg2Ir2Zn3", "space_group": "C2/m", "property": "Bader charges", "method": {"name": "r²SCAN, with Bader's analysis of the density", "program": "our DFT code", "known_error": "In our tests on over 100 crystals, our DFT code's and VASP's mean charges of an element differed by 0.01 e in the median, and by about 0.3 e at most, in perchlorates, where our DFT code's match a calculation with all the electrons."}, "notes": ["Sites are numbered by element in the order of the structure's list, and are given only where an element's atoms differ by 0.05 e or more.", "A Bader charge is not an oxidation state: in a salt it's usually smaller, and in an alloy it also counts how the atoms share the space.", "Our own script averages the atoms' charges, and gives any maximum of the density on a bond between two like atoms of a non-metal or metalloid to those atoms.", "Electrons between the atoms, as in an electride, count as an atom's unless the density has a maximum there.", "The values leave out spin–orbit coupling."], "structure": {"cell": {"a": 9.598, "b": 3.165, "c": 6.798, "beta": 96.54}, "sites": [["Mg", "4i", 0.1279, 0, 0.4258], ["Ir", "4i", 0.4119, 0, 0.2591], ["Zn", "2a", 0, 0, 0], ["Zn", "4i", 0.2928, 0, 0.8691]], "relaxed_in": "r²SCAN", "starting_structure": "a calculated one from the Alexandria database"}, "values": {"mean_charges_e": {"Mg": 1.58, "Ir": -1.85, "Zn": 0.18}, "charges_of_unlike_sites_e": {"Zn1": 0.34, "Zn2": 0.1}, "mean_basin_volumes_Å3": {"Mg": 5.5, "Ir": 26.3, "Zn": 13.0}}, "ground_state": {"method": "r²SCAN", "program": "our DFT code", "energy_above_hull_meV_per_atom": 53, "magnetic_order": "none"}, "run_times": {"this_property": ["Our DFT code, r²SCAN single point with Bader charges (7 atoms, 960 k-points): 19 s on 16 vCPUs (Intel Xeon)."]}}